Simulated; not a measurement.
{"formula": "BaLaAu2Zn2", "space_group": "P-3m1", "property": "orbital make-up of the electronic states", "method": {"name": "r²SCAN, with Löwdin's projections of the states", "program": "our DFT code", "known_error": "In our tests on 61 crystals, our DFT code and VASP agreed within 0.05 eV on a centre and 1 point on a share nine times in ten, but another choice of orbitals often changes a share by 10 to 60% of itself, and typically moves a centre by 0.1 eV, or by 0.3 for an early metal's d and 0.7 for a metal's p."}, "notes": ["Our DFT code projects the states on free atoms' orbitals, made orthogonal by Löwdin's method, and our own script averages over energy, so counts and shares are approximate.", "A shell's centre is the mean energy of the middle 80% of its filled states, over all its element's atoms, and its marks are the means around their 10% and 90% points. Its count includes its share of the bonds, so a formally empty shell has one too.", "In our tests against measurement (in arXiv:1505.05245 and arXiv:2007.11150), r²SCAN put the d states of Zn and Cd 1.6 to 3.2 eV too high.", "Energies are from the Fermi level, and states are counted down to −12 eV, or −17 for Ba 5p, La 5d and Zn 3d. A shell may have gaps between its marks, so its centre is a mean and needn't be a level. Weight in a distant band can pull a mark far out, and the centre too.", "Densities of states are of both spins, and are converged to about 5%, except beside narrow peaks and in dips. Those at the Fermi level are averaged over about 0.1 eV, so beside a steep edge they take in its tail.", "The empty d shell of Ba is projected on for the shares, and not for the counts.", "The d shells of Ba and La are wide enough to take in part of the neighbours' states, so their weight in the filled states and at the Fermi level can be too high.", "The f shell of La is empty in the free atom, so its count is mixed in from other states, and its weight in the filled states and at the Fermi level depends much on the projection.", "These states are calculated without spin–orbit coupling, which would split Au 5d and Ba 5p."], "caution": "Some of these results are doubtful; see the notes after them.", "values": {"filled_shells": {"Ba 5p": {"electrons_per_atom": 6.0, "centre_eV": -14.07, "lower_mark_eV": -14.2, "upper_mark_eV": -14.0}, "La 5d": {"electrons_per_atom": 2.6, "centre_eV": -2.48, "lower_mark_eV": -6.0, "upper_mark_eV": -0.3}, "La 4f": {"electrons_per_atom": 0.2, "centre_eV": -2.06, "lower_mark_eV": -5.4, "upper_mark_eV": -0.1}, "Au 5d": {"electrons_per_atom": 9.7, "centre_eV": -4.85, "lower_mark_eV": -5.7, "upper_mark_eV": -4.3}, "Zn 3d": {"electrons_per_atom": 10.0, "centre_eV": -7.54, "lower_mark_eV": -7.7, "upper_mark_eV": -7.2}}, "states_at_the_fermi_level_per_eV_per_atom": 0.51, "mean_states_per_eV_per_atom_in_ranges_from_the_fermi_level": {"−1.5 to 0 eV": 0.41, "−0.3 to 0 eV": 0.55, "0 to 0.3 eV": 0.73, "0 to 1.5 eV": 0.79}, "shares_at_the_fermi_level_percent": {"La 5d": 31, "Ba 5d": 21, "La 4f": 4, "Au 5d": 3, "the rest": 41}, "states_at_the_fermi_level_per_eV_per_atom_of_its_element": {"Ba 5d": 0.64, "La 5d": 0.93, "La 4f": 0.13, "Au 5d": 0.044, "Zn 3d": 0.005}}, "structure": {"cell": {"a": 4.618, "c": 8.345}, "sites": [["Ba", "1a", 0, 0, 0], ["La", "1b", 0, 0, 0.5], ["Au", "2d", "1/3", "2/3", 0.2833], ["Zn", "2d", "1/3", "2/3", 0.7207]], "relaxed_in": "r²SCAN", "starting_structure": "a calculated one from the Alexandria database"}, "ground_state": {"method": "r²SCAN", "program": "our DFT code", "energy_above_hull_meV_per_atom": 1, "magnetic_order": "none"}, "notes_on_the_results": {"notes": ["Within 1.5 eV of the Fermi level the density of states, per eV and atom and averaged over about 0.1 eV, is highest (1.30) at +0.35 eV. It stays above half of that from +0.12 to +0.62 eV. Within 1.5 eV of the Fermi level it is lowest (0.18) at −1.45 eV.", "The rest of the states lies in shells that aren't named, such as most elements' outer s, or in no orbital, as between the atoms. At the Fermi level it is so large that the named shells are a poor description. Most metals' empty p shells aren't projected on, so their neighbours' counts and shares take in part of that weight."]}, "run_times": {"this_property": ["Our DFT code, r²SCAN single point with density of states, 2 runs (6 atoms, 405 k-points, 2,312-point k-mesh for the density of states): 16 to 18 s each on 16 vCPUs (AMD EPYC).", "Of these, the runs added for the analysis of the shells (methods run: r²SCAN) used 4.8 vCPU-minutes.", "Of these, the runs added for the analysis of the Fermi level (methods run: r²SCAN) used 4.3 vCPU-minutes.", "A calculation may also rest on runs that weren't added for it."]}}